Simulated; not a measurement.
{"formula": "C13H11N3O5", "space_group": "P2_1", "property": "relaxed structure and formation energy", "method": {"name": "r²SCAN+rVV10", "program": "dft", "known_error": "On molecular and organic crystals with hydrogen in our tests, none with a Hubbard U, it put 14 formation energies 0.1 eV per atom below their measured enthalpies, and made volumes 5% too small, on average. Its competing phases and elements may have used any of our builds. Put on one zero, their energies agreed within 0.13 meV per atom in nine of ten, but about one magnetic run in fifty ended in another state."}, "notes": ["The hull is built from a list of measured and predicted phases of these elements, in the same method. Most of those were relaxed by a learned potential and then loosely by DFT, which in a few left the potential's cell as it was.", "The formation energy leaves out zero-point energy, which matters with so much hydrogen, and in our tests those of compounds rich in N–H bonds lay 0.06 to 0.19 eV per atom below their measured enthalpies.", "The cohesive energy is relative to free atoms, and not to free molecules.", "An organic compound can lie far above the hull and still keep, since its bonds change only over high barriers.", "The groups are judged by their atoms' distances, and leave out bonds to metals.", "A label such as C1 counts that element's sites, in the structure's order.", "The formation energy is relative to graphite, H₂ molecules, O₂ molecules and N₂ molecules.", "Our list of phases has no other structure of this formula, so none was compared.", "In a crystal of molecules, the gap in r²SCAN+rVV10 was typically 35 to 45% narrower than by G₀W₀ in our tests."], "caution": "Some of these results are doubtful; see the notes after them.", "values": {"formation_energy_eV_per_atom": -0.182, "energy_above_hull_meV_per_atom": 370, "cohesive_energy_eV_per_atom": 5.01, "band_gap_eV": 2.41, "gap_is_direct": true, "least_direct_gap_eV": 2.41, "density_g_per_cm3": 1.6, "volume_Å3_per_atom": 9.38, "magnetic_order": "none", "covalent_groups_of_non_metals_per_formula_unit": {"C13H11N3O5": 1}, "dimensions_of_bonding": 0, "is_polar": true, "nearest_neighbours_Å": {"H–O": 0.98, "H–N": 1.02, "C–H": 1.08, "C–O": 1.23, "O–N": 1.23, "C–N": 1.31, "C–C": 1.37}, "neighbours": {"C1": "3 H at 1.09 Å and 1 C at 1.48 Å", "C2, C4 and C7": "1 N at 1.31 to 1.42 Å and 2 C at 1.37 to 1.48 Å", "C3": "1 O at 1.23 Å, 1 N at 1.34 Å (O–C–N 126°) and 1 C at 1.55 Å", "C5": "1 O at 1.33 Å and 2 C at 1.37 and 1.47 Å", "C6": "1 O at 1.40 Å and 3 C (1 at 1.51, 1 at 1.55 and 1 at 1.56 Å)", "C8, C11, C12 and C13": "1 H at 1.08 to 1.09 Å and 2 C at 1.38 to 1.40 Å (C–C–C 117 to 122°)", "C9": "2 H at 1.09 Å (109° apart) and 2 C at 1.47 and 1.56 Å (C–C–C 113°)", "C10": "3 C (1 at 1.38, 1 at 1.40 and 1 at 1.51 Å)", "H1, H2, H3, H6, H7, H8, H9, H10 and H11": "1 C at 1.08 to 1.09 Å", "H4": "1 N at 1.02 Å, facing 1 O at 1.83 Å (N–H···O 171°)", "H5": "1 O at 0.98 Å, facing 1 O at 1.82 Å (O–H···O 159°)", "O1 and O4": "1 N at 1.23 Å", "O2": "1 C at 1.23 Å", "O3": "1 H at 0.98 Å and 1 C at 1.40 Å", "O5": "1 C at 1.33 Å and 1 N at 1.42 Å (C–O–N 110°)", "N1": "2 O at 1.23 Å (124° apart) and 1 C at 1.42 Å", "N2": "1 C at 1.31 Å and 1 O at 1.42 Å (C–N–O 106°)", "N3": "1 H at 1.02 Å and 2 C at 1.34 and 1.40 Å (C–N–C 112°)"}, "lowest_mixture_of_other_formulas": [{"formula": "C", "share_of_atoms": 0.344}, {"formula": "NH4CH2O2N", "space_group": "Ibam", "share_of_atoms": 0.344, "formation_energy_eV_per_atom": -0.731, "structure_is_from": "the Materials Project"}, {"formula": "NH4HCO3", "space_group": "Pccn", "share_of_atoms": 0.312, "formation_energy_eV_per_atom": -0.965, "structure_is_from": "the Materials Project"}], "energy_above_that_mixture_meV_per_atom": 370}, "structure": {"cell": {"a": 8.434, "b": 7.127, "c": 10.434, "beta": 106.79}, "sites": [["C", "2a", 0.0397, 0, 0.3634], ["C", "2a", 0.0898, 0.4356, 0.757], ["C", "2a", 0.1543, 0.9196, 0.0536], ["C", "2a", 0.1502, 0.2507, 0.7938], ["C", "2a", 0.2706, 0.2666, 0.9136], ["C", "2a", 0.2895, 0.0671, 0.1175], ["C", "2a", 0.3497, 0.7679, 0.2171], ["C", "2a", 0.3691, 0.3667, 0.5851], ["C", "2a", 0.3744, 0.1349, 0.0113], ["C", "2a", 0.4079, 0.9522, 0.2246], ["C", "2a", 0.4281, 0.1833, 0.5953], ["C", "2a", 0.4296, 0.6295, 0.3048], ["C", "2a", 0.451, 0.5037, 0.6765], ["H", "2a", -0.0166, 0.4446, 0.5461], ["H", "2a", 0.0416, 0.1528, 0.366], ["H", "2a", 0.1603, 0.9477, 0.3607], ["H", "2a", 0.1292, 0.6366, 0.0884], ["H", "2a", 0.1284, 0.2727, 0.1128], ["H", "2a", 0.2599, 0.4044, 0.5051], ["H", "2a", 0.3636, 0.0793, 0.5235], ["H", "2a", 0.382, 0.4874, 0.2975], ["H", "2a", 0.4052, 0.6468, 0.6686], ["H", "2a", 0.4058, 0.015, -0.0414], ["H", "2a", 0.489, 0.2058, 0.0658], ["O", "2a", -0.0473, 0.0836, 0.6451], ["O", "2a", 0.0254, 0.9494, 0.9634], ["O", "2a", 0.2265, 0.2162, 0.1758], ["O", "2a", 0.19, 0.9493, 0.7367], ["O", "2a", 0.2824, 0.4471, 0.9477], ["N", "2a", 0.095, 0.0831, 0.7211], ["N", "2a", 0.1703, 0.5551, 0.8475], ["N", "2a", 0.2004, 0.7543, 0.1143]], "relaxed_in": "r²SCAN+rVV10", "before_relaxation": {"source": "a measured one from the Crystallography Open Database", "space_group": "P2_1", "cell": {"a": 8.607, "b": 7.186, "c": 11.184, "beta": 110.99}, "sites": [["C", "2a", 0.0171, 0, 0.3544], ["C", "2a", 0.1071, 0.4402, 0.7711], ["C", "2a", 0.1584, 0.9449, 0.0603], ["C", "2a", 0.1749, 0.2598, 0.8137], ["C", "2a", 0.2797, 0.2814, 0.9361], ["C", "2a", 0.2945, 0.0893, 0.1299], ["C", "2a", 0.3519, 0.7915, 0.2261], ["C", "2a", 0.3631, 0.3822, 0.5753], ["C", "2a", 0.3841, 0.1579, 0.0405], ["C", "2a", 0.4116, 0.9732, 0.2373], ["C", "2a", 0.4247, 0.2037, 0.5885], ["C", "2a", 0.4308, 0.653, 0.3109], ["C", "2a", 0.4443, 0.5205, 0.663], ["H", "2a", 0.0248, 0.4732, 0.5786], ["H", "2a", 0.0366, 0.1313, 0.3524], ["H", "2a", 0.1195, 0.9339, 0.3703], ["H", "2a", 0.1447, 0.6796, 0.0962], ["H", "2a", 0.1546, 0.2879, 0.123], ["H", "2a", 0.2663, 0.4111, 0.507], ["H", "2a", 0.3683, 0.1142, 0.5286], ["H", "2a", 0.39, 0.532, 0.3017], ["H", "2a", 0.4026, 0.6411, 0.6546], ["H", "2a", 0.4178, 0.0508, 0.0028], ["H", "2a", 0.484, 0.2246, 0.091], ["O", "2a", 0.0105, 0.081, 0.652], ["O", "2a", 0.0321, 0.9754, 0.9673], ["O", "2a", 0.2288, 0.2357, 0.181], ["O", "2a", 0.2431, 0.9637, 0.7778], ["O", "2a", 0.2788, 0.4615, 0.9666], ["N", "2a", 0.1408, 0.089, 0.7437], ["N", "2a", 0.1697, 0.5617, 0.861], ["N", "2a", 0.2018, 0.7801, 0.12]]}}, "measured": ["Measured at an unlisted temperature: a = 8.607 Å, b = 7.186 Å, c = 11.184 Å and β = 110.99° (Zhang et al., Green Chem., 2015; COD 7220410). The relaxed volume is 7.0% smaller. In the measured cell, the relaxed fractional coordinates put the farthest atom 0.52 Å from its measured place."], "notes_on_the_results": {"notes": ["DFT reaches this structure both by itself and after a learned potential has taken the relaxation's first steps. No distortion of lower symmetry was looked for, except any that an order of spins or orbitals brings, so the crystal may be unstable against one.", "The crystal's relaxation moved far from the starting structure.", "Its volume ends 7% smaller and its cell's c ends 7% shorter than in the measured structure from which it began. The calculation leaves out thermal and zero-point expansion.", "The strongest bonds, judged by their lengths, form separate C₁₃H₁₁O₅N₃ groups, and the shortest contact between those is H–O at 1.82 Å. Between atoms other than H it is O–O at 2.76 Å.", "No moments survive from a start with parallel spins.", "The band gap is direct, at a point near k = (0, 0.25, 0.5). The valence bands are as high at the zone-boundary point k = (0, 0, 0.5), to within 0.01 eV. The conduction bands are as low at the zone-boundary point k = (0.5, 0, 0), to within 0.01 eV. Here k is in the reciprocal axes of the conventional cell."]}, "run_times": {"relaxation_and_ground_state": ["The learned potential PET-MAD, first guess at the structure, which DFT may not use (64 atoms): 50 s on 4 vCPUs (Intel Xeon).", "r²SCAN+rVV10 single point, 2 runs (64 atoms, 18 k-points, spin-polarised): 18 to 33 s each on 16 vCPUs.", "r²SCAN+rVV10 relaxation, 5 runs (64 atoms): from 18 s (18 k-points, 2 steps) to 80 s (18 k-points, 20 steps) on 16 vCPUs, summing to 3.2 min.", "r²SCAN+rVV10 single point with band energies, 2 runs (64 atoms, 18 k-points): 43 s (bands at 36 k-points) and 78 s (bands at 69 k-points) on 16 vCPUs (Intel Xeon).", "Together these used 1.7 vCPU-hours."]}}